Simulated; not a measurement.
{"title": "On fluorinated β-Ga₂O₃(010), with 11.6 F per nm², one Ga atom takes 1 I in exchange for the surface's halide", "sort": "ligand exchange", "process": "A model of a step in thermal atomic layer etching. Materials and reagents are varied systematically, so this pair needn't be a known or workable etch.", "surface": "fluorinated β-Ga₂O₃(010), with 11.6 F per nm². The reacting atom is one of the top Ga atoms, chosen for its bonds to F. It starts with 3 F and 2 O as neighbours, of which no F is terminal.", "notation": "Each energy is that of its equation's right side less the left, so it's negative where energy is released. What isn't in square brackets is a gas.", "series": [{"series": "On fluorides and fluorinated surfaces, a metal atom takes 1 I in exchange for the surface's halide", "what_changes": "the surface", "here": "fluorinated β-Ga₂O₃(010), with 11.6 F per nm²"}, {"series": "On fluorinated β-Ga₂O₃(010), with 11.6 F per nm², one Ga atom takes 1 of an anionic ligand in exchange for the surface's halide", "what_changes": "the ligand", "here": "I"}, {"series": "On fluorinated β-Ga₂O₃(010), with 11.6 F per nm², one Ga atom takes one I after another", "what_changes": "their number", "here": 1}], "method": {"slab": "The slab was cut from the bulk crystal, with 6 planes, of which the lowest 2 are held. Some of the top layer's O were each exchanged for two F, at places that were sought with the learned potential PET-MAD and ranked in r²SCAN+rVV10. Its back has the same ending, which is held too. For this record DFT relaxed all but the 48 held atoms of the slab's 136 (Ga₄₈O₅₆F₃₂), in a periodic cell of 11.59 by 12.21 Å at 104° (1.37 nm²) that is 30 Å high.", "dft": "Plane-wave PAW DFT in our DFT code, with a cutoff of 570 eV (around which the plane waves fade out), the Γ point alone, Gaussian smearing of 0.02 eV and a dipole correction. Each gas is one molecule in a box, at the same cutoff. Structures were converged on r²SCAN+rVV10's own forces, to 0.03 eV/Å unless a doubt says otherwise, by our optimiser, in which a learned potential only chooses the next point. Each energy is then a single point with a search for lower electronic states, magnetic ones included. The values in HSE06-D3(BJ), rev-vdW-DF2, RPBE and ωB97M-V are such single points on r²SCAN+rVV10's structures, and not those methods' own minima or saddles. RPBE has no dispersion term, so can put a state that dispersion binds, as it does a large adsorbed molecule, far too high.", "search": "Each changed surface was searched with the potential PET-MAD-S 1.6, learned from r²SCAN without spin, with D3(BJ) added, in 144 to 624 relaxations from random starts, short hot dynamics, ligands placed anew and hops of anions. Only forms in which every ligand is whole and bonded to the reacting atom, and no other metal atom has moved by over 1.6 Å, were counted. Those counts include a deeper search, from new starts and with more moves of anions, for the surface without its Ga atom and 3 F. The vacancy was also searched without the limit on moves. Molecules' shapes and spins were searched with the learned potential OrbMol-v2. DFT relaxed the lowest one or few of each, and its own lowest is given. A lower form may exist."}, "known_errors": ["This sort missed our check against the temperatures at which chlorosilanes and TiCl₄ begin to etch fluoride powders, which tests only an order. Over 17 cases, the energy of an atom's whole removal from one flat face in r²SCAN+rVV10 put 28 of 38 like pairs (74%) in the measured order, where the mark was 75% and chance gives 50%. Those cases rest on seven slabs, and no other ligand or sort of surface was tested.", "A search with twice the effort and another seed led DFT to a form of one of the changed surfaces over 0.1 eV lower in 11 of 46 repeated cases (by up to 1.33 eV). Those repeats were made without any deeper search. On halides, slabs with 1.5 to 2.1 times the atoms changed 12 cases' energies by 0.076 eV on average (2.1% of their mean size), and by at most 0.22. VASP, on the same structures and where it found the same total moments, changed 26 cases' energies by 0.035 eV on average (1.3% of their mean size), and by at most 0.18. A finer k-mesh changed 24 cases' energies by 0.007 eV on average (0.2% of their mean size), and by at most 0.08.", "With two or more ligands on the atom, one search alone can miss a far lower form. ", "Molecules and crystals passed our check of the changes between like cases, against measured or tabulated enthalpies, which include the vibrations that these energies lack. r²SCAN+rVV10's mean errors, with their shares of the enthalpies' mean size, were 0.17 eV (5%) for 19 sublimations of halides, 0.10 eV (9%) for 13 gaseous dimers and adducts, 0.31 eV (33%) for 9 gas reactions that each exchange two to four F for Cl (half of it from InF₃ alone) and 0.33 eV (35%) for 4 reactions that form gaseous acetylacetonates. In the first two groups its values mostly lie above the enthalpies. On r²SCAN+rVV10's structures the four shares were 4, 8, 50 and 52% in HSE06-D3(BJ); 11, 10, 39 and 46% in rev-vdW-DF2; 43, 42, 41 and 53% in RPBE; 4, 5, 35 and 24% in ωB97M-V.", "Energies are electronic ones, extrapolated to no smearing, with no zero-point, thermal or entropy terms and no spin–orbit coupling. They hold for this slab and coverage, and the slab's size wasn't varied for this case.", "These are differences between minima. No barrier was calculated, nor any decomposition of the ligands, and each gas is the one written molecule, though some would condense or form larger ones."], "values": [{"quantity": "energy to take up the last ligand from its acid", "definition": "[the starting surface] + HI → [the surface with 1 I on its Ga atom and 1 F fewer] + HF", "eV": {"r²SCAN+rVV10": -0.74, "HSE06-D3(BJ)": -1.01, "rev-vdW-DF2": -0.75, "RPBE": -0.49, "ωB97M-V": -0.72}, "agreement": "The 4 methods with dispersion agree on the sign, and span 0.29 eV, or 39% of r²SCAN+rVV10's value. RPBE, without dispersion, has the same sign as r²SCAN+rVV10."}, {"quantity": "energy for the atom to leave with its ligands", "definition": "[the surface with 1 I on its Ga atom and 1 F fewer] → [the surface without its Ga atom and 3 F] + GaF₂I", "eV": {"r²SCAN+rVV10": 5.06, "HSE06-D3(BJ)": 4.64, "rev-vdW-DF2": 4.1, "RPBE": 2.06, "ωB97M-V": 4.98}, "agreement": "The 4 methods with dispersion agree on the sign, and span 0.96 eV, or 19% of r²SCAN+rVV10's value. RPBE, without dispersion, has the same sign as r²SCAN+rVV10."}, {"quantity": "energy for the atom to leave as its plain halide", "definition": "[the starting surface] → [the surface without its Ga atom and 3 F] + GaF₃", "eV": {"r²SCAN+rVV10": 4.97, "HSE06-D3(BJ)": 4.35, "rev-vdW-DF2": 3.98, "RPBE": 2.21, "ωB97M-V": 4.9}, "agreement": "The 4 methods with dispersion agree on the sign, and span 0.99 eV, or 20% of r²SCAN+rVV10's value. RPBE, without dispersion, has the same sign as r²SCAN+rVV10."}, {"quantity": "energy of the whole removal from this site", "definition": "[the starting surface] + HI → [the surface without its Ga atom and 3 F] + GaF₂I + HF", "eV": {"r²SCAN+rVV10": 4.33, "HSE06-D3(BJ)": 3.63, "rev-vdW-DF2": 3.35, "RPBE": 1.57, "ωB97M-V": 4.26}, "agreement": "The 4 methods with dispersion agree on the sign, and span 0.98 eV, or 23% of r²SCAN+rVV10's value. RPBE, without dispersion, has the same sign as r²SCAN+rVV10."}, {"quantity": "energy of the vacancy's healing", "definition": "[the surface without its Ga atom and 3 F] → [the surface without its Ga atom and 3 F, with its other metal atoms free to change sites]", "eV": {"r²SCAN+rVV10": -1.22, "HSE06-D3(BJ)": -1.05, "rev-vdW-DF2": -0.94, "RPBE": -0.64, "ωB97M-V": -1.12}, "agreement": "The 4 methods with dispersion agree on the sign, and span 0.28 eV, or 23% of r²SCAN+rVV10's value. RPBE, without dispersion, has the same sign as r²SCAN+rVV10."}, {"quantity": "dimerisation energy of the product", "definition": "2 GaF₂I → (GaF₂I)₂", "eV": {"r²SCAN+rVV10": -1.79, "HSE06-D3(BJ)": -1.61, "rev-vdW-DF2": -1.43, "RPBE": -1.05, "ωB97M-V": -1.7}, "agreement": "The 4 methods with dispersion agree on the sign, and span 0.36 eV, or 20% of r²SCAN+rVV10's value. RPBE, without dispersion, has the same sign as r²SCAN+rVV10."}, {"quantity": "energy to take up the last ligand from another reagent", "definition": "[the starting surface] + SiI₄ → [the surface with 1 I on its Ga atom and 1 F fewer] + SiFI₃", "eV": {"r²SCAN+rVV10": -1.31, "HSE06-D3(BJ)": -1.38, "rev-vdW-DF2": -1.25, "RPBE": -0.97, "ωB97M-V": -1.29}, "agreement": "The 4 methods with dispersion agree on the sign, and span 0.13 eV, or 10% of r²SCAN+rVV10's value. RPBE, without dispersion, has the same sign as r²SCAN+rVV10."}, {"quantity": "energy of the whole removal from this site by that reagent", "definition": "[the starting surface] + SiI₄ → [the surface without its Ga atom and 3 F] + GaF₂I + SiFI₃", "eV": {"r²SCAN+rVV10": 3.75, "HSE06-D3(BJ)": 3.26, "rev-vdW-DF2": 2.85, "RPBE": 1.09, "ωB97M-V": 3.69}, "agreement": "The 4 methods with dispersion agree on the sign, and span 0.90 eV, or 24% of r²SCAN+rVV10's value. RPBE, without dispersion, has the same sign as r²SCAN+rVV10."}], "notes": ["The energies of leaving and removal are to the vacancy at the atom's own site. Adding the energy of healing gives them once its neighbours have moved."], "states": {"about": "All of these are r²SCAN+rVV10's, unless a key names another method. An atom's number is its place in the cell, and a bonded neighbour is any atom within about 1.3 times the sum of the covalent radii. A slab's gap and edges are those of the whole thin slab at its k-points, surface states and underside included, so they aren't the material's own. Where a molecule has no bound empty level, its LUMO is a state of its box. The dipole is the whole cell's, and is positive where its positive end is on top. Numbers differ from state to state. Positions are those of the reacting atom, its ligands and their bonded neighbours, or of the atoms around a vacancy, with the vacuum along +z.", "each": [{"state": "the starting surface", "formula": "Ga₄₈O₅₆F₃₂", "bonded_neighbours_Å": {"Ga125": "O102 1.85, O116 1.87, F109 1.93, F131 1.94, F129 1.98"}, "bonds_that_tie_it_to_the_surface_Å": {"Ga125": [1.85, 1.87, 1.93, 1.94, 1.98]}, "bader_charges_e": {"Ga125": 2.11}, "gap_eV": {"r²SCAN+rVV10": 3.34, "HSE06-D3(BJ)": 4.58}, "band_edges_from_the_vacuum_eV": {"r²SCAN+rVV10": {"highest_filled": -8.92, "lowest_empty": -5.59}, "HSE06-D3(BJ)": {"highest_filled": -9.83, "lowest_empty": -5.24}}, "dipole_e_Å": 0.0, "positions_Å": "O102 4.33 -0.01 13.62; F109 5.69 2.14 14.81; O116 2.88 2.11 14.84; Ga125 4.26 0.91 15.23; F129 5.79 0.00 16.08; F131 2.89 0.00 16.27"}, {"state": "the surface with 1 I on its Ga atom and 1 F fewer", "formula": "Ga₄₈O₅₆IF₃₁", "other_starts_relaxed_by_dft_lie_higher_by_eV": [0.19], "bonded_neighbours_Å": {"Ga125": "O116 1.84, O102 1.87, F109 1.99, F130 2.00, I136 2.65"}, "bonds_that_tie_it_to_the_surface_Å": {"Ga125": [1.84, 1.87, 1.99, 2.0]}, "ligands'_bonds_to_metal_atoms_Å": ["I: I136–Ga125 2.65, I136–Ga126 2.65"], "rise_from_its_starting_place_Å": 0.06, "bader_charges_e": {"Ga125": 1.89, "I136": -0.23}, "gap_eV": {"r²SCAN+rVV10": 3.1, "HSE06-D3(BJ)": 3.96}, "band_edges_from_the_vacuum_eV": {"r²SCAN+rVV10": {"highest_filled": -8.36, "lowest_empty": -5.25}, "HSE06-D3(BJ)": {"highest_filled": -8.87, "lowest_empty": -4.91}}, "dipole_e_Å": 0.21, "positions_Å": "O102 4.30 0.02 13.68; F109 5.68 2.10 14.78; O116 2.81 2.15 14.86; Ga125 4.13 0.96 15.29; Ga126 7.45 -0.95 15.29; F130 2.67 0.04 16.29; I136 5.79 0.00 17.13"}, {"state": "HI", "formula": "HI", "bonded_neighbours_Å": {"H1": "I2 1.61"}, "bader_charges_e": {"H1": -0.06, "I2": 0.06}}, {"state": "HF", "formula": "HF", "bonded_neighbours_Å": {"H1": "F2 0.92"}, "bader_charges_e": {"H1": 0.72, "F2": -0.72}}, {"state": "the surface without its Ga atom and 3 F", "formula": "Ga₄₇O₅₆F₂₉", "other_starts_relaxed_by_dft_lie_higher_by_eV": [0.31], "bonded_neighbours_Å": {"Ga125": "F129 1.74, O103 1.90, O102 1.94, O115 1.96, O113 2.07", "O115": "Ga117 1.78, Ga99 1.89, Ga125 1.96", "O102": "Ga81 1.84, Ga98 1.87, Ga125 1.94", "Ga117": "F131 1.72, F110 1.94, O115 1.78, O90 1.88", "F129": "Ga125 1.74", "F127": "Ga124 1.72", "Ga97": "O112 1.91, O101 1.92, O85 1.93, O105 2.07, O73 2.13, F110 1.94", "Ga124": "F127 1.72, F109 1.87, O114 1.83, O101 1.87"}, "gap_eV": {"r²SCAN+rVV10": 3.19, "HSE06-D3(BJ)": 4.46}, "dipole_e_Å": -0.48, "positions_Å": "Ga97 4.27 13.74 13.60; O102 1.35 11.76 13.66; O115 -0.17 13.72 14.86; Ga117 1.11 14.94 15.05; Ga124 4.48 10.82 15.21; Ga125 -0.06 11.77 14.98; F127 4.19 11.77 16.62; F129 -0.16 11.69 16.72"}, {"state": "GaF₂I", "formula": "GaIF₂", "bonded_neighbours_Å": {"Ga1": "F3 1.73, F2 1.73, I4 2.42"}, "bader_charges_e": {"Ga1": 1.7, "F2": -0.7, "F3": -0.7, "I4": -0.3}, "homo_lumo_gap_eV": {"r²SCAN+rVV10": 4.73, "HSE06-D3(BJ)": 5.47}, "positions_Å": "Ga1 8.04 7.88 7.81; F2 8.33 9.58 7.79; F3 7.04 7.33 6.52; I4 8.97 6.40 9.48"}, {"state": "GaF₃", "formula": "GaF₃", "bonded_neighbours_Å": {"Ga1": "F4 1.72, F2 1.72, F3 1.72"}, "bader_charges_e": {"Ga1": 2.07, "F4": -0.69}}, {"state": "the surface without its Ga atom and 3 F, with its other metal atoms free to change sites", "formula": "Ga₄₇O₅₆F₂₉", "other_starts_relaxed_by_dft_lie_higher_by_eV": [0.27, 0.5], "bonded_neighbours_Å": {"Ga124": "O112 1.88, O114 1.89, O102 1.91, O103 1.95, F127 1.94", "O114": "Ga116 1.81, Ga124 1.89, Ga99 1.94", "O102": "Ga81 1.82, Ga98 1.89, Ga124 1.91", "Ga116": "F130 1.72, F126 1.92, O114 1.81, O90 1.85", "F127": "Ga125 1.87, Ga124 1.94", "Ga97": "O85 1.89, O111 1.89, O101 1.93, O105 2.02, O73 2.20, F126 1.94", "Ga98": "O86 1.87, O112 1.88, O102 1.89, O107 1.96, O74 1.98", "Ga125": "F128 1.86, F127 1.87, F110 1.90, F109 1.90, O103 2.02, O104 2.03"}, "gap_eV": {"r²SCAN+rVV10": 3.37, "HSE06-D3(BJ)": 4.61}, "dipole_e_Å": -0.31}, {"state": "(GaF₂I)₂", "formula": "Ga₂I₂F₄", "bonded_neighbours_Å": {"Ga1": "F3 1.73, F7 1.91, F2 1.91, I4 2.42", "Ga5": "F6 1.73, F2 1.91, F7 1.91, I8 2.42"}, "bader_charges_e": {"Ga1": 1.76, "Ga5": 1.76, "F7": -0.74, "I8": -0.31}}, {"state": "SiI₄", "formula": "SiI₄", "bonded_neighbours_Å": {"Si1": "I5 2.44, I3 2.44, I2 2.44, I4 2.44"}, "bader_charges_e": {"Si1": 2.04, "I5": -0.51}}, {"state": "SiFI₃", "formula": "SiI₃F", "bonded_neighbours_Å": {"Si1": "F2 1.58, I5 2.42, I3 2.42, I4 2.42"}, "bader_charges_e": {"Si1": 2.5, "F2": -0.87, "I5": -0.54}}]}, "run_times": ["r²SCAN+rVV10 relaxation in our DFT code, with the learned potential PET-MAD choosing the steps, 9 runs (132 to 136 atoms): 33 to 250 s each on 16 vCPUs (AMD EPYC, Intel Xeon).", "r²SCAN+rVV10 single point in our DFT code, with a search for lower electronic states, 9 runs (132 to 136 atoms): 56 to 163 s each on 16 vCPUs (AMD EPYC, Intel Xeon).", "search for low forms with the learned potential PET-MAD and D3(BJ), 3 runs (132 to 136 atoms): 1,451 to 3,575 s each on 16 vCPUs (AMD EPYC, Intel Xeon).", "search for low forms with the learned potential PET-MAD and D3(BJ), 3 runs (132 to 136 atoms): 1,759 to 1,982 s each on 32 vCPUs (AMD EPYC, Intel Xeon).", "rev-vdW-DF2 single point in our DFT code, with a search for lower electronic states, 4 runs (132 to 136 atoms): 44 to 81 s each on 16 vCPUs (AMD EPYC).", "RPBE single point in our DFT code, with a search for lower electronic states, 4 runs (132 to 136 atoms): 32 to 85 s each on 16 vCPUs (AMD EPYC, Intel Xeon).", "HSE06-D3(BJ) single point in our DFT code, with a search for lower electronic states, 3 runs (132 to 136 atoms): 14 to 20 s each on one H200.", "ωB97M-V single point in our DFT code, with a search for lower electronic states, 3 runs (132 to 136 atoms): 28 to 46 s each on one H200.", "HSE06-D3(BJ) single point in our DFT code, with a search for lower electronic states (136 atoms): 295 s on 16 vCPUs (AMD EPYC).", "ωB97M-V single point in our DFT code, with a search for lower electronic states (136 atoms): 4,003 s on 16 vCPUs (Intel Xeon).", "search for a molecule's low forms with the learned potential OrbMol-v2, 7 runs (2 to 7 atoms): 9 to 18 s each on 8 vCPUs (AMD EPYC, Intel Xeon).", "r²SCAN+rVV10 relaxation of a molecule in our DFT code, with the learned potential OrbMol-v2 choosing the steps, 7 runs (2 to 8 atoms): 12 to 25 s each on 16 vCPUs (AMD EPYC, Intel Xeon).", "r²SCAN+rVV10 single point of a molecule in our DFT code, with a search for lower electronic states, 6 runs (2 to 5 atoms): 29 to 108 s each on 8 vCPUs (AMD EPYC, Intel Xeon).", "rev-vdW-DF2 single point of a molecule in our DFT code, with a search for lower electronic states, 6 runs (2 to 5 atoms): 18 to 84 s each on 8 vCPUs (AMD EPYC, Intel Xeon).", "RPBE single point of a molecule in our DFT code, with a search for lower electronic states, 6 runs (2 to 5 atoms): 9 to 66 s each on 8 vCPUs (AMD EPYC, Intel Xeon).", "HSE06-D3(BJ) single point of a molecule in our DFT code, with a search for lower electronic states, 3 runs (2 to 4 atoms): 19 to 23 s each on 8 vCPUs (AMD EPYC).", "ωB97M-V single point of a molecule in our DFT code, with a search for lower electronic states, 3 runs (2 to 4 atoms): 61 to 90 s each on 8 vCPUs (AMD EPYC).", "HSE06-D3(BJ) single point of a molecule in our DFT code, with a search for lower electronic states, 2 runs (4 to 8 atoms): 34 to 63 s each on 16 vCPUs (AMD EPYC, Intel Xeon).", "ωB97M-V single point of a molecule in our DFT code, with a search for lower electronic states, 2 runs (4 to 8 atoms): 89 to 97 s each on 16 vCPUs (AMD EPYC, Intel Xeon).", "r²SCAN+rVV10 single point of a molecule in our DFT code, with a search for lower electronic states (8 atoms): 57 s on 16 vCPUs (Intel Xeon).", "rev-vdW-DF2 single point of a molecule in our DFT code, with a search for lower electronic states (8 atoms): 28 s on 16 vCPUs (Intel Xeon).", "RPBE single point of a molecule in our DFT code, with a search for lower electronic states (8 atoms): 55 s on 16 vCPUs (Intel Xeon).", "HSE06-D3(BJ) single point of a molecule in our DFT code, with a search for lower electronic states, 2 runs (5 atoms): 11 to 17 s each on one H200.", "ωB97M-V single point of a molecule in our DFT code, with a search for lower electronic states, 2 runs (5 atoms): 18 to 20 s each on one H200."]}